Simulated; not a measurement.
{"material": "amorphous Al₂Si₂O₇ on Ge", "family": "amorphous insulators on silicon, germanium and other cubic channels", "design": {"channel": "Ge", "host": "Al", "guest": "Si", "share": 0.5, "nitrogen": 0}, "what": "one periodic stack of amorphous Al₂Si₂O₇ and Ge(001), with two interfaces", "formula": "Al26Ge88O107Si26", "method": "A stack is periodic, with two abrupt interfaces on Ge(001), and has no native oxide, interlayer, hydrogen or fixed charge. The insulator has just enough extra anions to take the electrons of the faces' cut bonds. The insulator was melted and quenched between the faces by the learned potential PET-MAD, with every mass set to 25 u, under restraints that keep the channel whole, its back bonds free of anions, the anions apart and the film unpolarised. Then r²SCAN relaxed it for up to about eight steps at one k-point, with the channel's inner planes held, and lined up the two sides by the potentials at their atoms. The insulator's edges are medians over 6 cells of the glass alone, which PET-MAD quenched and r²SCAN relaxed. They are from PBE0 with 1/ε∞ of exact exchange, in one snapshot of PET-MAD's zero-point and 300 K vibrations. The channel's edges are HSE06's at r²SCAN's lattice, with the valence edge raised as spin–orbit coupling raises r²SCAN's. The code is our DFT code, but for the channel's lattice and spin–orbit shift and the glass's ε∞, which are VASP's.", "check_against_measurements": {"summary": "This method failed its check, against internal photoemission from one group on 12 channels and photoemission from seven groups on silicon. Between channels, a change in the insulator's conduction edge over the channel's valence edge was 0.68 eV off (root mean square), where 0.5 was allowed and predicting no change gives 0.70. A change of insulator was 0.69 eV off for electrons, against 0.64, and 0.87 for holes, against 0.92. Without silica, both were about twice as far off as predicting no change. Against internal photoemission, the conduction edges of insulators other than silica lay 0.5 eV too low on silicon, on average, and 0.5 eV too high on germanium. Barriers for holes were 0.7 eV too high on average, and Al₂O₃'s and HfO₂'s on silicon 0.9 to 2.3 eV too high. Nine of the alloy channels weren't compared, SiGe among them. The channel's gap, which the barrier for electrons subtracts, is unchecked, as are the density, the permittivity and the bonds.", "properties": {}}, "caveats": ["The potential feels no long-range field, and it sets where the ions near the interface end up, and so the interface's dipole. Melting eight pairs again in r²SCAN moved their mean barriers by up to 0.7 eV, and the standard errors leave that out.", "A stack has a gap if r²SCAN gives it over 0.3 eV at its one k-point. The others are averaged in, and the mean is unsound if they are the majority.", "By our own rule, a cell is partly crystallised if its cations' strongest Bragg peak is over half a perfect crystal's. Glassy ones have 0.15 to 0.4 of it, and some lie between.", "The hybrid's gaps of these glasses can miss those of real films by about 2 eV either way. Silica's is 9.9 eV against a measured 8.9 (Afanas'ev and Stesmans, 2000)."], "against_photoemission": "This very pair wasn't compared. In the check's Al₂O₃ on Ge, the insulator's conduction edge over the channel's valence edge is 0.58 eV above one group's measured value, and the barrier for holes is 0.48 eV above what follows from that group's gap of the insulator. This design may miss by another amount.", "this_stack": {"electron_barrier_ev": 4.033, "hole_barrier_ev": 3.904, "r2scan_gap_at_one_k_point_ev": 0.267}, "mean_of_all_stacks": {"electron_barrier_ev": 4.314, "hole_barrier_ev": 3.623, "percent_with_a_gap": 60.0}, "partly_crystallised": false, "strongest_bragg_peak_of_the_cations": 0.14, "mean_atom_of_the_channel_faces": {"bonds_to_insulator_anions": 2.062, "bonds_to_insulator_cations": 0.0, "bonds_along_the_face": 0.0, "share_with_under_four_bonds": 0.062}, "largest_force_left_ev_angstrom": 0.329, "quench_ps": 14.1, "structure_from_learned_potential": {"lattice_angstrom": [[11.361, 0.0, 0.0], [0.0, 11.361, 0.0], [0.0, 0.0, 33.375]], "sites_fractional": [["Ge", 0.983, 0.9831, 0.4232], ["Ge", 0.2681, 0.2886, 0.4264], ["Ge", 0.0135, 0.5122, 0.4288], ["Ge", 0.2267, 0.7148, 0.4228], ["Ge", 0.5064, 0.0308, 0.4198], ["Ge", 0.7227, 0.2179, 0.4214], ["Ge", 0.4769, 0.4909, 0.423], ["Ge", 0.763, 0.7754, 0.4354], ["Ge", 0.1189, 0.3771, 0.383], ["Ge", 0.3688, 0.1429, 0.3811], ["Ge", 0.1267, 0.8741, 0.3841], ["Ge", 0.3668, 0.617, 0.3784], ["Ge", 0.6211, 0.3743, 0.3844], ["Ge", 0.8669, 0.1149, 0.3803], ["Ge", 0.6204, 0.8732, 0.3868], ["Ge", 0.8651, 0.6259, 0.3896], ["Ge", 0.9958, 0.2466, 0.3417], ["Ge", 0.2509, 0.0013, 0.3417], ["Ge", 0.9965, 0.7469, 0.3431], ["Ge", 0.2421, 0.4944, 0.3382], ["Ge", 0.5007, 0.2559, 0.3393], ["Ge", 0.7438, 0.991, 0.3398], ["Ge", 0.4982, 0.7492, 0.3419], ["Ge", 0.7496, 0.4997, 0.3434], ["Ge", 0.125, 0.125, 0.2978], ["Ge", 0.375, 0.375, 0.2978], ["Ge", 0.125, 0.625, 0.2978], ["Ge", 0.375, 0.875, 0.2978], ["Ge", 0.625, 0.125, 0.2978], ["Ge", 0.875, 0.375, 0.2978], ["Ge", 0.625, 0.625, 0.2978], ["Ge", 0.875, 0.875, 0.2978], ["Ge", 0.0, 0.0, 0.2553], ["Ge", 0.25, 0.25, 0.2553], ["Ge", 0.0, 0.5, 0.2553], ["Ge", 0.25, 0.75, 0.2553], ["Ge", 0.5, 0.0, 0.2553], ["Ge", 0.75, 0.25, 0.2553], ["Ge", 0.5, 0.5, 0.2553], ["Ge", 0.75, 0.75, 0.2553], ["Ge", 0.125, 0.375, 0.2127], ["Ge", 0.375, 0.125, 0.2127], ["Ge", 0.125, 0.875, 0.2127], ["Ge", 0.375, 0.625, 0.2127], ["Ge", 0.625, 0.375, 0.2127], ["Ge", 0.875, 0.125, 0.2127], ["Ge", 0.625, 0.875, 0.2127], ["Ge", 0.875, 0.625, 0.2127], ["Ge", 0.0, 0.25, 0.1702], ["Ge", 0.25, 0.0, 0.1702], ["Ge", 0.0, 0.75, 0.1702], ["Ge", 0.25, 0.5, 0.1702], ["Ge", 0.5, 0.25, 0.1702], ["Ge", 0.75, 0.0, 0.1702], ["Ge", 0.5, 0.75, 0.1702], ["Ge", 0.75, 0.5, 0.1702], ["Ge", 0.125, 0.125, 0.1276], ["Ge", 0.375, 0.375, 0.1276], ["Ge", 0.125, 0.625, 0.1276], ["Ge", 0.375, 0.875, 0.1276], ["Ge", 0.625, 0.125, 0.1276], ["Ge", 0.875, 0.375, 0.1276], ["Ge", 0.625, 0.625, 0.1276], ["Ge", 0.875, 0.875, 0.1276], ["Ge", 0.0048, 0.9968, 0.0839], ["Ge", 0.258, 0.2475, 0.0831], ["Ge", 0.0012, 0.5031, 0.086], ["Ge", 0.249, 0.7542, 0.0849], ["Ge", 0.4959, 0.0072, 0.0824], ["Ge", 0.7499, 0.2523, 0.0851], ["Ge", 0.5014, 0.4974, 0.0854], ["Ge", 0.751, 0.7533, 0.0849], ["Ge", 0.1351, 0.3833, 0.045], ["Ge", 0.3771, 0.1308, 0.033], ["Ge", 0.1245, 0.8704, 0.0389], ["Ge", 0.3792, 0.6274, 0.0465], ["Ge", 0.6328, 0.3846, 0.0419], ["Ge", 0.8773, 0.1261, 0.0441], ["Ge", 0.6242, 0.8791, 0.0425], ["Ge", 0.9079, 0.6591, 0.0458], ["Ge", 0.9975, 0.2677, 0.0048], ["Ge", 0.2224, 0.0127, 0.9866], ["Ge", 0.0352, 0.7421, 0.9792], ["Ge", 0.2448, 0.524, 0.0021], ["Ge", 0.5429, 0.254, 0.9894], ["Ge", 0.7321, 0.0266, 0.0018], ["Ge", 0.5002, 0.7451, 0.0028], ["Ge", 0.7902, 0.5097, 0.0129], ["Si", 0.6034, 0.9209, 0.8819], ["O", 0.6398, 0.3801, 0.6096], ["Si", 0.085, 0.9607, 0.9066], ["O", 0.4383, 0.8255, 0.5856], ["O", 0.7603, 0.4493, 0.7381], ["Si", 0.424, 0.6692, 0.5867], ["O", 0.1212, 0.642, 0.538], ["O", 0.1854, 0.2518, 0.4681], ["O", 0.5854, 0.6581, 0.9711], ["Al", 0.8923, 0.4162, 0.9404], ["O", 0.845, 0.8439, 0.8309], ["Al", 0.9638, 0.0551, 0.5142], ["Si", 0.2765, 0.4293, 0.9154], ["O", 0.1552, 0.4457, 0.6449], ["Si", 0.636, 0.3857, 0.9066], ["Al", 0.1541, 0.6908, 0.5852], ["O", 0.959, 0.4902, 0.7714], ["Al", 0.4133, 0.9142, 0.9372], ["Si", 0.1704, 0.71, 0.8008], ["O", 0.7346, 0.8621, 0.7243], ["Al", 0.5786, 0.5268, 0.7478], ["O", 0.885, 0.3873, 0.9951], ["Al", 0.3689, 0.1385, 0.5658], ["O", 0.0349, 0.0183, 0.5564], ["Al", 0.8887, 0.3254, 0.4971], ["O", 0.6128, 0.4964, 0.7991], ["O", 0.1346, 0.9218, 0.9508], ["O", 0.8278, 0.9807, 0.5145], ["O", 0.4729, 0.8353, 0.5077], ["Si", 0.2825, 0.8592, 0.8551], ["O", 0.5486, 0.3774, 0.7288], ["O", 0.468, 0.1081, 0.7882], ["O", 0.0425, 0.3998, 0.8387], ["Al", 0.6889, 0.3117, 0.7322], ["O", 0.9424, 0.5091, 0.9], ["O", 0.5125, 0.9242, 0.6941], ["O", 0.1355, 0.8387, 0.7841], ["O", 0.7974, 0.6307, 0.8475], ["O", 0.8208, 0.2784, 0.4545], ["O", 0.8711, 0.7782, 0.5552], ["O", 0.3101, 0.8681, 0.6646], ["O", 0.6842, 0.7769, 0.6439], ["Si", 0.5013, 0.3197, 0.6196], ["O", 0.3749, 0.3903, 0.4455], ["O", 0.2186, 0.296, 0.9189], ["O", 0.5346, 0.0077, 0.8523], ["O", 0.9759, 0.4572, 0.4785], ["Al", 0.0083, 0.4924, 0.6444], ["O", 0.2962, 0.3611, 0.7074], ["O", 0.9457, 0.5073, 0.6911], ["O", 0.3804, 0.1776, 0.8581], ["O", 0.3737, 0.8616, 0.8907], ["Al", 0.7722, 0.0158, 0.7334], ["O", 0.5223, 0.591, 0.4604], ["O", 0.7177, 0.0196, 0.7892], ["O", 0.8186, 0.9775, 0.9617], ["O", 0.5329, 0.6274, 0.6135], ["O", 0.3107, 0.9735, 0.7357], ["Si", 0.379, 0.8859, 0.7063], ["O", 0.6487, 0.1421, 0.9801], ["O", 0.439, 0.6247, 0.5416], ["Al", 0.6512, 0.8854, 0.6782], ["O", 0.6739, 0.2694, 0.7882], ["O", 0.655, 0.8686, 0.5537], ["O", 0.9104, 0.065, 0.7437], ["Al", 0.3963, 0.381, 0.7463], ["O", 0.2902, 0.0307, 0.5942], ["Si", 0.3485, 0.8907, 0.4864], ["Al", 0.8166, 0.9901, 0.8301], ["O", 0.3388, 0.0412, 0.9532], ["Si", 0.8944, 0.6546, 0.5774], ["Al", 0.2092, 0.9696, 0.7739], ["O", 0.3139, 0.9712, 0.8229], ["O", 0.5647, 0.9258, 0.9279], ["O", 0.1809, 0.5212, 0.9007], ["O", 0.0012, 0.2898, 0.9471], ["O", 0.9138, 0.5377, 0.5495], ["O", 0.5583, 0.3328, 0.9422], ["Si", 0.983, 0.1214, 0.7812], ["O", 0.9529, 0.2642, 0.7788], ["O", 0.6992, 0.545, 0.6632], ["O", 0.1325, 0.6179, 0.9845], ["O", 0.2346, 0.1712, 0.5388], ["O", 0.2862, 0.7397, 0.83], ["Al", 0.7947, 0.4394, 0.5747], ["O", 0.8478, 0.6661, 0.739], ["O", 0.3203, 0.4614, 0.9613], ["Al", 0.0554, 0.5147, 0.5234], ["O", 0.9517, 0.9162, 0.9035], ["Si", 0.6698, 0.3827, 0.8173], ["Si", 0.8205, 0.9054, 0.92], ["Si", 0.1187, 0.2095, 0.9332], ["O", 0.4198, 0.5405, 0.7494], ["O", 0.3924, 0.345, 0.796], ["O", 0.2946, 0.6509, 0.6033], ["Al", 0.4071, 0.323, 0.8455], ["O", 0.7606, 0.6083, 0.5928], ["Al", 0.4476, 0.6759, 0.4943], ["Si", 0.7775, 0.8555, 0.5272], ["O", 0.5344, 0.2108, 0.6495], ["O", 0.3811, 0.7586, 0.7289], ["O", 0.0816, 0.6416, 0.8303], ["O", 0.1776, 0.8426, 0.5899], ["Al", 0.3062, 0.89, 0.6156], ["O", 0.7284, 0.0212, 0.6744], ["O", 0.7424, 0.284, 0.6819], ["O", 0.8932, 0.8582, 0.433], ["Si", 0.6645, 0.6433, 0.6315], ["O", 0.9994, 0.2177, 0.5127], ["Al", 0.81, 0.5036, 0.8725], ["Si", 0.9522, 0.3847, 0.8032], ["Si", 0.7222, 0.7307, 0.7448], ["Si", 0.322, 0.6313, 0.731], ["O", 0.6586, 0.5298, 0.8998], ["Al", 0.6523, 0.1548, 0.6746], ["O", 0.6555, 0.1458, 0.7293], ["O", 0.0912, 0.1041, 0.903], ["O", 0.7913, 0.348, 0.5349], ["O", 0.0351, 0.0274, 0.4686], ["O", 0.8775, 0.4184, 0.6205], ["O", 0.2913, 0.5808, 0.6865], ["O", 0.4013, 0.4103, 0.6394], ["Si", 0.2841, 0.4451, 0.6682], ["O", 0.4777, 0.0339, 0.5479], ["O", 0.7963, 0.5465, 0.9605], ["O", 0.3841, 0.4176, 0.8849], ["O", 0.1197, 0.0911, 0.7783], ["O", 0.1361, 0.3884, 0.5327], ["O", 0.1532, 0.8953, 0.8714], ["Si", 0.4204, 0.0696, 0.8311], ["O", 0.1367, 0.1527, 0.9789], ["O", 0.1279, 0.6122, 0.4454], ["O", 0.3231, 0.7544, 0.467], ["O", 0.7373, 0.7736, 0.4881], ["O", 0.7772, 0.3552, 0.9095], ["Si", 0.741, 0.7504, 0.8334], ["Al", 0.7444, 0.4052, 0.6504], ["O", 0.005, 0.6408, 0.6107], ["Al", 0.071, 0.5303, 0.8656], ["O", 0.93, 0.085, 0.8248], ["O", 0.7752, 0.7735, 0.9257], ["O", 0.8125, 0.4008, 0.8295], ["O", 0.5978, 0.3422, 0.8596], ["O", 0.392, 0.9819, 0.4533], ["Al", 0.6123, 0.126, 0.7797], ["Al", 0.1757, 0.9776, 0.5598], ["O", 0.615, 0.1205, 0.444], ["O", 0.2513, 0.9289, 0.5162], ["O", 0.7427, 0.98, 0.8838], ["O", 0.389, 0.8198, 0.9776], ["Al", 0.6955, 0.6464, 0.9363], ["O", 0.6292, 0.7932, 0.8624], ["O", 0.6801, 0.7446, 0.7902], ["Si", 0.1452, 0.2572, 0.5152], ["Si", 0.8807, 0.5284, 0.733], ["Si", 0.518, 0.9017, 0.5511], ["O", 0.4424, 0.2632, 0.5803], ["O", 0.6182, 0.6579, 0.7247], ["O", 0.2127, 0.6292, 0.7625]]}, "structure_after_r2scan": {"lattice_angstrom": [[11.361, 0.0, 0.0], [0.0, 11.361, 0.0], [0.0, 0.0, 33.375]], "sites_fractional": [["Ge", 0.9862, 0.9786, 0.4221], ["Ge", 0.27, 0.2818, 0.4243], ["Ge", 0.017, 0.5058, 0.4269], ["Ge", 0.2276, 0.7088, 0.4207], ["Ge", 0.5085, 0.0258, 0.4198], ["Ge", 0.7235, 0.213, 0.4205], ["Ge", 0.477, 0.4838, 0.421], ["Ge", 0.7673, 0.7706, 0.4327], ["Ge", 0.1219, 0.3718, 0.3819], ["Ge", 0.3723, 0.1375, 0.3808], ["Ge", 0.1296, 0.8719, 0.3834], ["Ge", 0.3688, 0.6129, 0.3773], ["Ge", 0.6229, 0.3698, 0.384], ["Ge", 0.8688, 0.112, 0.3803], ["Ge", 0.6215, 0.8699, 0.3867], ["Ge", 0.8663, 0.6196, 0.3894], ["Ge", 0.9948, 0.2449, 0.3406], ["Ge", 0.2516, 0.0, 0.3407], ["Ge", 0.9965, 0.7446, 0.3427], ["Ge", 0.2412, 0.4929, 0.3372], ["Ge", 0.5003, 0.254, 0.3386], ["Ge", 0.7437, 0.9898, 0.3394], ["Ge", 0.4983, 0.7484, 0.341], ["Ge", 0.749, 0.4976, 0.3422], ["Ge", 0.125, 0.125, 0.2978], ["Ge", 0.375, 0.375, 0.2978], ["Ge", 0.125, 0.625, 0.2978], ["Ge", 0.375, 0.875, 0.2978], ["Ge", 0.625, 0.125, 0.2978], ["Ge", 0.875, 0.375, 0.2978], ["Ge", 0.625, 0.625, 0.2978], ["Ge", 0.875, 0.875, 0.2978], ["Ge", 0.0, 0.0, 0.2553], ["Ge", 0.25, 0.25, 0.2553], ["Ge", 0.0, 0.5, 0.2553], ["Ge", 0.25, 0.75, 0.2553], ["Ge", 0.5, 0.0, 0.2553], ["Ge", 0.75, 0.25, 0.2553], ["Ge", 0.5, 0.5, 0.2553], ["Ge", 0.75, 0.75, 0.2553], ["Ge", 0.125, 0.375, 0.2127], ["Ge", 0.375, 0.125, 0.2127], ["Ge", 0.125, 0.875, 0.2127], ["Ge", 0.375, 0.625, 0.2127], ["Ge", 0.625, 0.375, 0.2127], ["Ge", 0.875, 0.125, 0.2127], ["Ge", 0.625, 0.875, 0.2127], ["Ge", 0.875, 0.625, 0.2127], ["Ge", 0.0, 0.25, 0.1702], ["Ge", 0.25, 0.0, 0.1702], ["Ge", 0.0, 0.75, 0.1702], ["Ge", 0.25, 0.5, 0.1702], ["Ge", 0.5, 0.25, 0.1702], ["Ge", 0.75, 0.0, 0.1702], ["Ge", 0.5, 0.75, 0.1702], ["Ge", 0.75, 0.5, 0.1702], ["Ge", 0.125, 0.125, 0.1276], ["Ge", 0.375, 0.375, 0.1276], ["Ge", 0.125, 0.625, 0.1276], ["Ge", 0.375, 0.875, 0.1276], ["Ge", 0.625, 0.125, 0.1276], ["Ge", 0.875, 0.375, 0.1276], ["Ge", 0.625, 0.625, 0.1276], ["Ge", 0.875, 0.875, 0.1276], ["Ge", 0.0036, 0.9979, 0.0849], ["Ge", 0.2534, 0.2463, 0.0819], ["Ge", 0.9993, 0.5018, 0.086], ["Ge", 0.2511, 0.7532, 0.085], ["Ge", 0.4971, 0.0042, 0.0825], ["Ge", 0.7493, 0.2525, 0.085], ["Ge", 0.4992, 0.4957, 0.086], ["Ge", 0.7514, 0.7524, 0.0857], ["Ge", 0.1287, 0.3811, 0.0433], ["Ge", 0.3928, 0.137, 0.0329], ["Ge", 0.1232, 0.8722, 0.0407], ["Ge", 0.3759, 0.6218, 0.0458], ["Ge", 0.6305, 0.385, 0.0416], ["Ge", 0.8749, 0.1227, 0.0446], ["Ge", 0.6252, 0.8749, 0.043], ["Ge", 0.8929, 0.6456, 0.0453], ["Ge", 0.976, 0.2757, 0.0068], ["Ge", 0.2015, 0.9925, 0.9859], ["Ge", 0.0246, 0.7334, 0.9883], ["Ge", 0.2392, 0.5206, 0.0016], ["Ge", 0.5503, 0.2468, 0.991], ["Ge", 0.7372, 0.0165, 0.003], ["Ge", 0.5137, 0.7288, 0.0055], ["Ge", 0.7576, 0.5299, 0.0074], ["Si", 0.6011, 0.916, 0.8813], ["O", 0.6221, 0.3477, 0.614], ["Si", 0.0774, 0.9547, 0.9038], ["O", 0.4438, 0.8074, 0.5846], ["O", 0.7702, 0.4174, 0.7375], ["Si", 0.4315, 0.6508, 0.5854], ["O", 0.1373, 0.6252, 0.5371], ["O", 0.187, 0.2397, 0.4654], ["O", 0.6332, 0.6389, 0.9857], ["Al", 0.8875, 0.4153, 0.9414], ["O", 0.8364, 0.8067, 0.8359], ["Al", 0.9676, 0.0415, 0.5138], ["Si", 0.2819, 0.4117, 0.9169], ["O", 0.152, 0.4149, 0.6464], ["Si", 0.6149, 0.3897, 0.9077], ["Al", 0.164, 0.6681, 0.5854], ["O", 0.9729, 0.4585, 0.7686], ["Al", 0.416, 0.9019, 0.9398], ["Si", 0.171, 0.694, 0.8025], ["O", 0.7363, 0.8323, 0.7277], ["Al", 0.5746, 0.5023, 0.7477], ["O", 0.8649, 0.3829, 0.9944], ["Al", 0.3662, 0.1172, 0.5646], ["O", 0.0372, 0.0006, 0.5559], ["Al", 0.8975, 0.3141, 0.4953], ["O", 0.6191, 0.4768, 0.7976], ["O", 0.1442, 0.9125, 0.9447], ["O", 0.8308, 0.9679, 0.5134], ["O", 0.4755, 0.8213, 0.5064], ["Si", 0.275, 0.8567, 0.8554], ["O", 0.5488, 0.3513, 0.7309], ["O", 0.4689, 0.0968, 0.786], ["O", 0.0482, 0.3788, 0.8376], ["Al", 0.6908, 0.2863, 0.7321], ["O", 0.9595, 0.4873, 0.8992], ["O", 0.5167, 0.8918, 0.6942], ["O", 0.1376, 0.8196, 0.7831], ["O", 0.7586, 0.6035, 0.8635], ["O", 0.8211, 0.2742, 0.4538], ["O", 0.8761, 0.7643, 0.5533], ["O", 0.3136, 0.8451, 0.6631], ["O", 0.695, 0.752, 0.6444], ["Si", 0.492, 0.2869, 0.6238], ["O", 0.3732, 0.386, 0.4436], ["O", 0.21, 0.2856, 0.9207], ["O", 0.5382, 0.994, 0.8477], ["O", 0.9853, 0.4466, 0.4767], ["Al", 0.009, 0.4692, 0.6449], ["O", 0.2895, 0.334, 0.7117], ["O", 0.949, 0.4971, 0.6906], ["O", 0.3834, 0.1582, 0.8584], ["O", 0.3579, 0.8767, 0.8929], ["Al", 0.7732, 0.9888, 0.7339], ["O", 0.5239, 0.5823, 0.4586], ["O", 0.7213, 0.9917, 0.7899], ["O", 0.8202, 0.9794, 0.9603], ["O", 0.5437, 0.6084, 0.6104], ["O", 0.3155, 0.949, 0.7342], ["Si", 0.3815, 0.8587, 0.7051], ["O", 0.6448, 0.1273, 0.9842], ["O", 0.4411, 0.6103, 0.5397], ["Al", 0.6568, 0.8537, 0.6804], ["O", 0.6768, 0.246, 0.7907], ["O", 0.659, 0.8522, 0.5521], ["O", 0.9129, 0.0361, 0.7433], ["Al", 0.395, 0.3544, 0.7486], ["O", 0.2895, 0.0086, 0.5926], ["Si", 0.3519, 0.8793, 0.4854], ["Al", 0.8208, 0.9551, 0.8296], ["O", 0.3503, 0.0117, 0.9719], ["Si", 0.9048, 0.6437, 0.5764], ["Al", 0.2134, 0.9487, 0.7719], ["O", 0.3152, 0.9567, 0.8202], ["O", 0.5602, 0.9355, 0.9263], ["O", 0.2001, 0.5071, 0.8966], ["O", 0.9932, 0.2815, 0.9496], ["O", 0.9294, 0.5281, 0.5478], ["O", 0.5635, 0.302, 0.9415], ["Si", 0.9868, 0.0903, 0.7806], ["O", 0.952, 0.232, 0.7815], ["O", 0.7046, 0.5192, 0.6611], ["O", 0.1294, 0.6153, 0.9824], ["O", 0.2389, 0.154, 0.5357], ["O", 0.2798, 0.7303, 0.8343], ["Al", 0.8238, 0.4305, 0.5722], ["O", 0.8493, 0.6366, 0.7446], ["O", 0.3175, 0.4494, 0.9629], ["Al", 0.0693, 0.5017, 0.5208], ["O", 0.948, 0.8994, 0.9041], ["Si", 0.6735, 0.3644, 0.8171], ["Si", 0.8161, 0.8984, 0.9205], ["Si", 0.1093, 0.2001, 0.9356], ["O", 0.4183, 0.5151, 0.7493], ["O", 0.3909, 0.3304, 0.7991], ["O", 0.3045, 0.6309, 0.6041], ["Al", 0.4167, 0.3039, 0.8476], ["O", 0.7734, 0.5892, 0.5915], ["Al", 0.4477, 0.6639, 0.4926], ["Si", 0.7816, 0.8419, 0.5253], ["O", 0.5238, 0.1728, 0.6525], ["O", 0.3797, 0.7314, 0.7275], ["O", 0.0786, 0.6239, 0.8306], ["O", 0.1814, 0.8201, 0.5892], ["Al", 0.3101, 0.8696, 0.6143], ["O", 0.7285, 0.9927, 0.6773], ["O", 0.7373, 0.2565, 0.6809], ["O", 0.8968, 0.8526, 0.4294], ["Si", 0.6735, 0.62, 0.6302], ["O", 0.0042, 0.2032, 0.5108], ["Al", 0.8339, 0.4759, 0.8698], ["Si", 0.9608, 0.3577, 0.8015], ["Si", 0.7234, 0.7014, 0.7487], ["Si", 0.3188, 0.6058, 0.7321], ["O", 0.5948, 0.5269, 0.9146], ["Al", 0.6483, 0.1253, 0.6762], ["O", 0.6599, 0.1218, 0.7312], ["O", 0.0749, 0.0987, 0.9042], ["O", 0.8045, 0.3363, 0.5346], ["O", 0.0391, 0.013, 0.4684], ["O", 0.8797, 0.3958, 0.6203], ["O", 0.2807, 0.552, 0.689], ["O", 0.3946, 0.3793, 0.6441], ["Si", 0.2776, 0.4149, 0.6715], ["O", 0.4798, 0.0166, 0.5472], ["O", 0.8068, 0.5494, 0.9557], ["O", 0.3964, 0.387, 0.8903], ["O", 0.1249, 0.0708, 0.7755], ["O", 0.1421, 0.3722, 0.531], ["O", 0.1429, 0.8991, 0.8662], ["Si", 0.4204, 0.0556, 0.8287], ["O", 0.1385, 0.138, 0.9792], ["O", 0.1285, 0.6077, 0.444], ["O", 0.3254, 0.7448, 0.4649], ["O", 0.7438, 0.7619, 0.4857], ["O", 0.7649, 0.3769, 0.9068], ["Si", 0.7247, 0.7226, 0.8391], ["Al", 0.7372, 0.3755, 0.6479], ["O", 0.0135, 0.6241, 0.6098], ["Al", 0.0842, 0.5083, 0.8643], ["O", 0.9402, 0.0421, 0.8238], ["O", 0.7591, 0.7732, 0.9286], ["O", 0.8199, 0.385, 0.8266], ["O", 0.5964, 0.3374, 0.8596], ["O", 0.3956, 0.9747, 0.4538], ["Al", 0.6175, 0.102, 0.7819], ["Al", 0.1753, 0.953, 0.5591], ["O", 0.6149, 0.118, 0.4437], ["O", 0.2529, 0.9112, 0.5153], ["O", 0.7428, 0.9671, 0.882], ["O", 0.4208, 0.7728, 0.9675], ["Al", 0.6913, 0.6358, 0.9329], ["O", 0.615, 0.7821, 0.8648], ["O", 0.6774, 0.7084, 0.7942], ["Si", 0.1506, 0.2413, 0.5129], ["Si", 0.8854, 0.5024, 0.733], ["Si", 0.5217, 0.885, 0.5499], ["O", 0.4323, 0.2386, 0.5835], ["O", 0.623, 0.6309, 0.7255], ["O", 0.217, 0.6087, 0.7663]]}, "definitions": "The barrier for holes is the channel's valence edge less the insulator's, and that for electrons is the insulator's conduction edge less the channel's. By our own rule, the glass's valence edge passes over one filled level for every 20 anions, which in oxides usually puts it 0.2 to 0.7 eV under the highest, and with nitrogen can put it further. Its conduction edge passes over up to as many empty levels that are spread over fewer than ten atoms.", "run_times": ["r²SCAN and HSE06 on the channel's crystal in our DFT code (8 atoms): 44 s on 16 vCPUs (Intel Xeon).", "melt, quench and vibrations of the glass with PET-MAD, 6 runs (121 atoms): 1,973 to 2,787 s each on 4 vCPUs (AMD EPYC).", "r²SCAN relaxation of the glass in our DFT code, 6 runs (121 atoms): 88 to 274 s each on 16 vCPUs (AMD EPYC).", "levels of the glass in our DFT code, once with HSE06 and twice with dielectric-dependent PBE0, 6 runs (121 atoms): 221 to 248 s each on 16 vCPUs (AMD EPYC).", "melt and quench of the insulator on the channel with PET-MAD, 10 runs (247 atoms): 1,041 to 1,520 s each on 16 vCPUs (AMD EPYC, Intel Xeon).", "r²SCAN relaxation of the stack in our DFT code, 10 runs (247 atoms): 175 to 383 s each on 16 vCPUs (AMD EPYC, Intel Xeon)."]}